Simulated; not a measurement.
{"formula": "YMg2Ru", "space_group": "Cmcm", "property": "relaxed structure and formation energy", "method": {"name": "r²SCAN", "program": "dft", "known_error": "On alloys and other crystals with few anions or none in our tests, it missed measured formation enthalpies by 0.05 eV per atom and volumes by 1.5% on average. Its competing phases and elements may have used any of our builds. Put on one zero, their energies agreed within 0.13 meV per atom in nine of ten, but about one magnetic run in fifty ended in another state."}, "notes": ["A learned potential took the relaxation's first steps, and DFT finished it. No distortion of lower symmetry was looked for, except any that an order of spins or orbitals brings, so the crystal may be unstable against one.", "The hull is built from a list of measured and predicted phases of these elements, in the same method. Most of those were relaxed by a learned potential and then loosely by DFT, which in a few left the potential's cell as it was.", "In our tests the cohesive energies of 22 transition metals missed by 0.4 eV per atom on average, and a compound carries its elements' errors in proportion.", "The states at the Fermi level are averaged over about 0.1 eV.", "The formation energy is relative to hcp Y (ferromagnetic in r²SCAN, unlike the real metal; the moments lower that metal by about 40 meV per Y atom), hcp Mg and hcp Ru.", "Our list of phases has no other structure of this formula, so none was compared."], "structure": {"cell": {"a": 4.139, "b": 9.828, "c": 8.387}, "sites": [["Y", "4c", 0, 0.0592, 0.25], ["Mg", "8f", 0, 0.3437, 0.0579], ["Ru", "4c", 0, 0.7627, 0.25]], "relaxed_in": "r²SCAN", "before_relaxation": {"source": "a calculated one from the Alexandria database", "space_group": "Cmcm", "cell": {"a": 4.192, "b": 9.848, "c": 8.368}, "sites": [["Y", "4c", 0, 0.059, 0.25], ["Mg", "8f", 0, 0.3446, 0.0579], ["Ru", "4c", 0, 0.7623, 0.25]]}}, "values": {"formation_energy_eV_per_atom": -0.153, "energy_above_hull_meV_per_atom": 47, "cohesive_energy_eV_per_atom": 3.61, "band_gap_eV": 0.0, "states_at_fermi_level_per_eV_per_atom": 0.59, "unenhanced_sommerfeld_coefficient_mJ_per_K2_per_mol_of_atoms": 1.4, "density_g_per_cm3": 4.64, "volume_Å3_per_atom": 21.33, "magnetic_order": "none", "dimensions_of_bonding": 3, "is_polar": false, "nearest_neighbours_Å": {"Mg–Ru": 2.74, "Y–Ru": 2.88}, "neighbours": {"Y": "3 Ru (2 at 2.88 and 1 at 2.91 Å) and 10 Mg (2 at 3.23, 4 at 3.37 and 4 at 3.44 Å)", "Mg": "3 Ru (2 at 2.74 and 1 at 2.79 Å), 4 Mg (2 at 2.94 and 2 at 3.22 Å) and 5 Y (1 at 3.23, 2 at 3.37 and 2 at 3.44 Å)", "Ru": "6 Mg (4 at 2.74 and 2 at 2.79 Å) and 3 Y (2 at 2.88 and 1 at 2.91 Å)"}, "lowest_mixture_of_other_formulas": [{"formula": "Y2Mg2Ru", "space_group": "I4/mmm", "share_of_atoms": 0.616, "formation_energy_eV_per_atom": -0.246, "structure_is_by_analogy": true}, {"formula": "Mg3Ru2", "space_group": "P4_132", "share_of_atoms": 0.298, "formation_energy_eV_per_atom": -0.138, "structure_is_from": "the Materials Project"}, {"formula": "YMg20Ru2", "space_group": "Fd-3m", "share_of_atoms": 0.086, "formation_energy_eV_per_atom": -0.081, "structure_is_by_analogy": true}], "energy_above_that_mixture_meV_per_atom": 47}, "notes_on_the_results": {"notes": ["No lower state came from starting with parallel or opposed spins."]}, "run_times": {"relaxation_and_ground_state": ["The learned potential PET-MAD, first guess at the structure, which DFT may not use (8 atoms): 21 s on 4 vCPUs (AMD EPYC).", "r²SCAN single point, 8 runs (8 atoms): from 11 s (240 k-points, light settings) to 29 s (240 k-points, spin-polarised, light settings) on 4 vCPUs (AMD EPYC), summing to 2.3 min.", "r²SCAN single point, 4 runs (16 atoms, spin-polarised, light settings): from 11 s (120 k-points) to 22 s (150 k-points) on 16 vCPUs (AMD EPYC), summing to 66 s.", "r²SCAN relaxation, 2 runs (8 atoms): 10 s (240 k-points, 6 steps) and 13 s (576 k-points, 4 steps) on 16 vCPUs (AMD EPYC).", "r²SCAN single point with band energies (8 atoms, 240 k-points, bands at 242 k-points): 7 s on 16 vCPUs (AMD EPYC).", "Together these used 36 vCPU-minutes."]}}